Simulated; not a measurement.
{"formula": "CaPtAg", "space_group": "Cmcm", "property": "optical response and colour of a metal", "method": {"name": "r²SCAN", "program": "dft", "known_error": "In our tests on 21 metals, its reflectance near 633 nm missed the measured one by 4 percentage points in the median, but by 19 to 28 in copper, TiN and AuAl₂, and in an earlier test by 38 in VN."}, "notes": ["The spectrum is that of independent particles, without local fields or spin–orbit coupling. The free electrons' damping isn't calculated, but taken as 0.1 eV. The transitions between bands are smeared by 0.1 eV, and their lifetimes, which would smooth peaks and dips, are left out.", "A reflectance is a flat surface's at normal incidence, and the colour is that of its mirror reflection in daylight. They and ε are means over polarisations. The film is free-standing and has that mean ε, and the sunlight is AM1.5G. The sphere is far smaller than the wavelength, and a value for a range is a mean over photon energy.", "r²SCAN puts the filled d bands of Ag too high, so any transitions from them begin too low, in a true metal by some tenths of an eV.", "The lowest plasmon is taken as the first energy at which ε₁ rises through zero with an ε₂ under 2, or under 5 if that zero is sharp. The strongest peak of energy loss can lie far higher. Over 8 eV ε₁ often grazes zero, so the plasmon can be many eV wide, and another zero could have counted. Its energy hasn't been tested against measurement."], "values": {"unscreened_plasma_energy_of_free_electrons_eV": 5.42, "least_unscreened_plasma_energy_over_polarisations_eV": 3.96, "polarisation_of_plasmon_and_onset": "along a", "lowest_plasmon_eV": 8.02, "interband_onset_eV": null, "reflectance_percent": {"450 nm": 45, "550 nm": 52, "633 nm": 58, "650 nm": 58}, "permittivity_at_633_nm": {"ε1": -4.1, "ε2": 15}, "interband_ε2": {"0.5 eV": 37, "0.75 eV": 24, "1 eV": 8.5, "1.25 eV": 8.3, "1.5 eV": 14, "2 eV": 13, "3 eV": 9.2, "5 eV": 4.7}, "plasmonic_quality_−ε1/ε2_at_633_nm": 0.28, "colour_CIELAB": {"L*": 78, "a*": 3, "b*": 8, "C*": 9}, "sunlight_absorbed_by_an_opaque_piece_percent": 41, "daylight_through_a_10_nm_film_percent": 39, "width_of_hyperbolic_range_eV": 0.0, "absorption_of_a_small_sphere_in_water_um2_per_um3": {"400 to 700 nm": 24, "700 to 1350 nm": 6.4}, "mean_interband_ε2_from_800_to_2500_nm": 17}, "structure": {"cell": {"a": 4.474, "b": 9.958, "c": 5.59}, "sites": [["Ca", "4c", 0, 0.2968, 0.25], ["Pt", "4c", 0, 0.5906, 0.25], ["Ag", "4a", 0, 0, 0]], "relaxed_in": "r²SCAN", "starting_structure": "a calculated one from the Alexandria database"}, "ground_state": {"method": "r²SCAN", "program": "dft", "energy_above_hull_meV_per_atom": 64, "magnetic_order": "none"}, "notes_on_the_results": {"notes": ["The free electrons' plasma energy is 5.42 eV (6.5 along a, 4.0 along b and 5.5 along c). The plasmon is given for light polarised along a, where the crystal conducts best. That polarisation's ε₁ first rises through zero at 7.22 eV, but with an ε₂ of 2.3 that is too damped to count as a plasmon. With such a loss a zero counts only if its width is under a fifth of its energy, and this one's width is 2.33 eV. The lowest zero that is sharp, or has little loss, is the plasmon at 8.02 eV.", "Up to 8 eV, the mean ε₂ of the transitions between bands has a local peak of 14 at 1.8 eV. For light polarised along a, the ε₂ of the transitions between bands is already over 1 at 0.3 eV, the lowest energy that is looked at, so no onset is given. A clear window, in which it stays under 1 just above the plasmon, is looked for only where the plasmon lies under 5 eV.", "At 633 nm, by axis, ε is −9.1 + 6.3i along a, 3.8 + 11i along b and −6.9 + 27i along c. Depending on the polarisation, it reflects 72% along a, 39% along b and 63% along c, a contrast of 33 points.", "The absorption of a small sphere of it in water has no strong, clear peak between 0.5 and 5 eV, but rises to 94 μm² per μm³ by 5 eV. The sphere's plasmon needs ε₁ near −3.5 and a small ε₂.", "From 1.01 eV to 4.23 eV, ε₁ is negative for one polarisation and positive for another, and that is the widest of several such stretches. But to count as hyperbolic it has to be larger in size than ε₂ in both, and no such range is 0.05 eV wide. Within that stretch it comes nearest at 1.24 eV, where ε is −36 + 9.7i along a, 7.3 + 9.4i along b and 3.6 + 9.7i along c."]}, "run_times": {"this_property": ["r²SCAN single point with independent-particle optics (6 atoms, 480 k-points, 240-point k-mesh for the optics, 105 bands, k·p interpolation between the k-points): 2.0 min on 4 vCPUs (Intel Xeon)."]}}